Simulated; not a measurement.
{"formula": "Hf2Ti3Bi", "space_group": "Fmmm", "property": "altermagnetism and spin splitting", "method": {"name": "r²SCAN", "program": "dft", "known_error": "Its classing of a given order agreed with a second analysis for all 137 antiferromagnets in our tests, so it is as sure as the calculated order and structure."}, "notes": ["The values leave out spin–orbit coupling."], "caution": "The crystal's structure or ground state is in some doubt; see the notes after the results.", "structure": {"cell": {"a": 6.033, "b": 9.686, "c": 16.647}, "sites": [["Hf", "8f", 0.25, 0.25, 0.25], ["Hf", "8g", 0.2392, 0, 0], ["Ti", "8i", 0, 0, 0.157], ["Ti", "16m", 0, 0.2497, 0.0795], ["Bi", "8i", 0, 0, 0.3309]], "relaxed_in": "r²SCAN", "starting_structure": "a calculated one from the Alexandria database"}, "values": {"is_altermagnet": false, "largest_spin_moment_within_a_sphere_μB": 0.57}, "ground_state": {"method": "r²SCAN", "program": "dft", "energy_above_hull_meV_per_atom": 81, "magnetic_order": "antiferromagnetic"}, "notes_on_the_results": {"notes": ["In the calculated order, spins are opposed in all of the Ti2–Ti2 pairs at 2.65 Å and in all of the Ti1–Ti2 pairs at 2.74 Å. An element's sites are numbered as they come in the structure. The real crystal's pattern can be another.", "It isn't an altermagnet, since an inversion takes one spin's atoms to the other's, which makes the two spins' bands the same at every k-point. None of the orders that were searched is one.", "The remaining notes are on the crystal's structure and ground state.", "DFT often gives a metal weak moments that the real one lacks, so this one's may not be real."]}}